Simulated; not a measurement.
{"material": "amorphous Ti₃₀Nb₂₇Zr₂₄Si₁₉ oxide", "family": "optical oxide films and glasses", "design": {"base": "Nb", "second": "Ti", "second_percent": 30, "third": "Zr", "third_percent": 24, "fourth": "Si", "fourth_percent": 19}, "nominal_atomic_percent": {"Nb": 8.61, "O": 68.1, "Si": 6.06, "Ti": 9.57, "Zr": 7.66}, "method": "One cell of this glass, which learned potentials quenched from the melt and DFT then relaxed. One cell's values scatter about the glass's. Springs kept the hot anions from pairing. So fast a quench leaves more disorder than a real glass has, and the composition may really crystallise or unmix. VASP then calculated the cells in r²SCAN+rVV10 at one k-point, without spin. A learned potential proposes how the ions follow a strain or a field, and directions in which it slides are pinned. That can leave one cell's modulus a fifth too high. The moduli are Voigt's averages, an upper bound. Neighbours are counted within 1.32 times the cation's usual distance to its three nearest anions, and their means are over the cations. The mean bond length averages each kind of bond's median. The formation energy is from the elements' crystals and molecules, with no correction. The electrons' responses are plain r²SCAN's. The spectrum is of independent electrons on a finer mesh, with the empty bands raised by HSE06's shift. Tauc's line is fitted where α is 30,000 to 200,000 per cm, and no gap is given where it ends well below the cells' lowest transitions. The index is at 633 nm, from ε∞ in a finite field, with that spectrum's dispersion.", "check_against_measurements": {"summary": "Against measurements on dense films and bulk glasses of oxides and oxynitrides, this method's mean error, and its root-mean-square error in a change, were: density 1% low and 5% (45 cases); Young's modulus 18% low and 21% (29 cases); index 1% high and 3% (34 cases); dielectric constant κ 3% low and 37% (76 cases); Tauc gap 13% low and 23% (31 cases, and 1 with no value). Over amorphous materials of all sorts, they were 1% high and 2% for 50 bond lengths, and 1% high and 13% for 53 coordination numbers. No formation energy or thermal conductivity was compared.", "properties": {"density": {"bar": "met", "least_change_taken_as_resolved": "12%"}, "Young's modulus": {"bar": "missed, with an error in a change of 21% (23% among films), against a bar of 11% and 64% for predicting no change", "least_change_taken_as_resolved": "26%"}, "refractive index": {"bar": "missed, with an error in a change of 4.1% among films, against a bar of 3.5% and 19% for predicting no change", "least_change_taken_as_resolved": "7%"}, "dielectric constant κ": {"bar": "missed, with an error in a change of 37% (45% among films), against a bar of 15% and 90% for predicting no change", "least_change_taken_as_resolved": "57%"}, "Tauc gap": {"bar": "missed, with an error in a change of 23%, against a bar of 9% and 39% for predicting no change", "least_change_taken_as_resolved": "26%"}, "mean bond length": {"bar": "missed, with an error in a change of 2.7% among films, against a bar of 2% and 22% for predicting no change", "least_change_taken_as_resolved": "4%"}, "mean coordination number": {"bar": "missed, with an error in a change of 13% (15% among films), against a bar of 10% and 69% for predicting no change", "least_change_taken_as_resolved": "17%"}}}, "atoms_in_the_cell": {"Nb": 10, "O": 71, "Si": 6, "Ti": 9, "Zr": 8}, "density_g_per_cm3": 4.004, "youngs_modulus_gpa": 85.632, "mean_coordination": 5.303, "mean_bond_length_angstrom": 1.941, "formation_energy_ev_per_atom": -3.145, "bulk_modulus_gpa": 72.94, "shear_modulus_gpa": 32.826, "failures": [], "structure_from_the_learned_potential": {"cubic_cell_side_angstrom": 11.197, "positions_angstrom": {"Nb": [[1.982, 6.039, 9.513], [0.863, 2.768, 2.121], [4.659, 10.005, 3.535], [5.942, 8.964, 10.961], [3.202, 7.937, 5.606], [0.952, 5.639, 3.927], [9.772, 8.055, 5.484], [6.701, 2.503, 7.812], [5.792, 5.63, 1.251], [3.668, 3.548, 8.088]], "O": [[5.607, 4.082, 8.237], [9.59, 7.753, 9.732], [0.079, 1.794, 3.426], [8.168, 7.994, 4.444], [6.061, 8.365, 9.2], [3.754, 5.184, 9.323], [7.898, 1.778, 1.33], [2.33, 1.99, 1.364], [8.101, 3.744, 3.187], [2.23, 0.035, 10.176], [4.337, 10.02, 10.338], [0.524, 0.167, 7.723], [1.329, 6.837, 11.107], [7.707, 2.619, 9.581], [4.501, 11.03, 5.172], [2.299, 2.558, 6.821], [9.602, 3.252, 5.259], [2.479, 6.41, 4.889], [4.743, 2.435, 6.737], [10.771, 3.223, 0.849], [10.337, 9.236, 7.009], [7.587, 7.916, 0.583], [8.952, 9.966, 2.098], [11.049, 6.903, 5.035], [8.466, 1.181, 3.823], [7.002, 10.456, 10.905], [7.401, 6.06, 9.166], [8.161, 3.98, 7.537], [5.823, 1.105, 8.881], [1.773, 0.294, 5.243], [6.49, 6.611, 2.773], [10.227, 0.491, 5.554], [7.293, 4.951, 0.546], [6.97, 2.214, 5.828], [6.457, 6.466, 6.902], [9.668, 4.492, 9.821], [9.401, 7.012, 7.174], [9.929, 10.472, 10.684], [10.767, 8.445, 1.083], [3.754, 2.281, 4.301], [1.068, 4.511, 10.331], [3.391, 2.372, 9.4], [2.049, 4.692, 7.767], [5.144, 1.652, 0.276], [2.164, 8.956, 0.89], [5.126, 7.994, 4.865], [3.51, 0.194, 7.702], [10.492, 1.865, 9.772], [6.59, 10.088, 3.673], [10.658, 9.507, 4.498], [5.459, 8.966, 1.714], [1.84, 9.025, 6.35], [0.733, 6.731, 8.322], [3.186, 7.677, 9.566], [8.251, 5.494, 5.195], [1.177, 6.987, 2.566], [11.17, 11.02, 1.713], [10.955, 3.314, 7.553], [4.149, 0.161, 2.428], [6.069, 2.2, 3.21], [3.11, 9.017, 3.915], [10.344, 5.026, 3.47], [5.215, 6.752, 11.069], [8.599, 1.529, 7.577], [5.373, 4.659, 4.824], [3.998, 7.162, 7.151], [4.692, 4.211, 1.673], [0.937, 4.331, 5.366], [0.822, 9.206, 9.449], [10.221, 5.759, 0.641], [1.707, 4.307, 2.735]], "Si": [[1.113, 3.697, 6.811], [10.184, 9.953, 0.973], [1.044, 7.785, 1.186], [7.661, 2.225, 2.836], [9.087, 4.437, 4.287], [10.794, 4.494, 11.016]], "Ti": [[3.956, 0.51, 9.336], [0.557, 10.459, 6.202], [5.357, 2.89, 4.903], [10.749, 8.104, 8.502], [8.05, 5.777, 7.472], [3.282, 0.978, 5.874], [2.53, 9.239, 10.342], [9.568, 2.925, 8.709], [8.901, 1.707, 5.752]], "Zr": [[5.242, 6.622, 8.701], [0.285, 0.132, 9.658], [6.339, 6.426, 4.848], [4.247, 2.13, 1.98], [10.185, 0.035, 3.482], [8.605, 6.389, 10.823], [7.375, 8.68, 2.593], [6.949, 1.275, 10.841]]}}, "structure_relaxed_by_dft": {"cubic_cell_side_angstrom": 11.207, "positions_angstrom": {"Nb": [[1.981, 6.046, 9.511], [0.864, 2.751, 2.123], [4.646, 10.009, 3.521], [5.925, 8.958, 10.971], [3.209, 7.936, 5.614], [0.962, 5.646, 3.931], [9.787, 8.061, 5.483], [6.698, 2.513, 7.824], [5.795, 5.656, 1.254], [3.668, 3.546, 8.099]], "O": [[5.614, 4.097, 8.237], [9.585, 7.753, 9.736], [0.08, 1.795, 3.451], [8.172, 8.003, 4.446], [6.049, 8.379, 9.204], [3.757, 5.182, 9.341], [7.92, 1.767, 1.323], [2.335, 1.979, 1.363], [8.13, 3.743, 3.168], [2.23, 0.024, 10.162], [4.331, 10.022, 10.342], [0.534, 0.167, 7.744], [1.343, 6.873, 11.102], [7.711, 2.629, 9.585], [4.507, 11.048, 5.166], [2.31, 2.572, 6.821], [9.602, 3.257, 5.265], [2.511, 6.408, 4.872], [4.753, 2.437, 6.748], [10.783, 3.225, 0.849], [10.348, 9.242, 7.008], [7.582, 7.909, 0.594], [8.96, 9.983, 2.108], [11.082, 6.922, 5.039], [8.488, 1.185, 3.824], [6.996, 10.446, 10.949], [7.404, 6.068, 9.183], [8.165, 3.991, 7.541], [5.832, 1.107, 8.891], [1.767, 0.296, 5.252], [6.483, 6.615, 2.791], [10.236, 0.481, 5.569], [7.29, 4.959, 0.546], [6.976, 2.201, 5.848], [6.476, 6.47, 6.917], [9.671, 4.501, 9.832], [9.414, 7.024, 7.17], [9.908, 10.476, 10.685], [10.782, 8.469, 1.09], [3.763, 2.281, 4.31], [1.067, 4.531, 10.343], [3.399, 2.371, 9.411], [2.046, 4.701, 7.785], [5.172, 1.654, 0.289], [2.168, 8.982, 0.896], [5.129, 8.007, 4.872], [3.511, 0.192, 7.7], [10.487, 1.863, 9.79], [6.585, 10.111, 3.665], [10.682, 9.51, 4.503], [5.435, 8.956, 1.725], [1.836, 9.021, 6.361], [0.731, 6.745, 8.32], [3.196, 7.684, 9.551], [8.264, 5.503, 5.18], [1.193, 6.982, 2.554], [11.171, 11.055, 1.69], [10.966, 3.312, 7.562], [4.152, 0.171, 2.431], [6.084, 2.208, 3.211], [3.1, 9.022, 3.923], [10.363, 5.041, 3.469], [5.212, 6.775, 11.068], [8.61, 1.542, 7.59], [5.403, 4.656, 4.835], [4.007, 7.145, 7.149], [4.699, 4.231, 1.67], [0.935, 4.348, 5.377], [0.808, 9.217, 9.464], [10.236, 5.775, 0.644], [1.706, 4.28, 2.754]], "Si": [[1.114, 3.707, 6.819], [10.179, 9.971, 0.971], [1.049, 7.801, 1.186], [7.677, 2.221, 2.831], [9.103, 4.442, 4.277], [10.801, 4.5, 11.032]], "Ti": [[3.952, 0.497, 9.336], [0.569, 10.465, 6.219], [5.369, 2.884, 4.915], [10.75, 8.114, 8.511], [8.066, 5.787, 7.499], [3.288, 0.977, 5.866], [2.522, 9.231, 10.348], [9.572, 2.93, 8.722], [8.916, 1.708, 5.767]], "Zr": [[5.247, 6.618, 8.712], [0.274, 0.133, 9.677], [6.355, 6.434, 4.869], [4.257, 2.144, 1.978], [10.216, 0.037, 3.492], [8.611, 6.39, 10.849], [7.376, 8.698, 2.605], [6.973, 1.26, 10.849]]}}, "run_times": ["melt and quench on the learned potential PET-MAD-S 1.6 (with VASP's single points, to correct its pressure), 6 runs (97 to 104 atoms): 5,462 to 17,309 s each on 4 vCPUs (AMD EPYC).", "r²SCAN+rVV10 relaxation in VASP, 6 runs (97 to 104 atoms): 534 to 2,721 s each on 16 vCPUs (AMD EPYC).", "r²SCAN response to a field in VASP, 4 runs (97 to 101 atoms): 1,166 to 2,088 s each on 16 vCPUs (AMD EPYC, Intel Xeon).", "r²SCAN+rVV10 force constants in VASP, 4 runs (97 to 101 atoms): 811 to 1,430 s each on 16 vCPUs (AMD EPYC, Intel Xeon).", "r²SCAN+rVV10 elastic constants in VASP, 6 runs (97 to 104 atoms): 1,027 to 1,699 s each on 16 vCPUs (AMD EPYC, Intel Xeon).", "HSE06 levels in VASP, 4 runs (97 to 101 atoms): 154 to 301 s each on 16 vCPUs (AMD EPYC, Intel Xeon).", "r²SCAN optical spectrum in VASP, 4 runs (97 to 101 atoms): 582 to 1,191 s each on 16 vCPUs (AMD EPYC).", "r²SCAN response to a field in VASP (again, by damped steps, as the Born charges had missed their sum rule) (101 atoms): 4,948 s on 16 vCPUs (AMD EPYC)."]}